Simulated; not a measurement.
{"property": "capture of carriers at a defect's level", "host": "germanium", "formula": "Ge", "space_group": "Fd-3m", "defect": "Pt on a site of Ge", "symbol": "Pt_Ge", "level": "(-1/-2)", "series": ["Capture at the levels of Pt_Ge in germanium", "Capture at the (-1/-2) level of Pt_Ge in germanium, alone and with a neighbouring defect", "Capture at the (-1/-2) level of defects on a site of Ge in germanium", "Capture at the (-1/-2) level of Pt on a group-IV site, in several hosts"], "method": "Every value is calculated by DFT, and not measured, in our plane-wave PAW DFT code. Each is under its method's name: the screened hybrid HSE06; DD-r²SCAN, which is r²SCAN with a share of 1/ε∞ = 0.065 of unscreened exact exchange; the middle-range hybrid HISS; or plain r²SCAN, whose gap is too narrow. The cell has 216 sites, on the measured lattice (at 298 K, doi:10.1107/S0021889875010965), with a shifted 2×2×2 k-mesh and smooth cutoffs centred on 360 eV (HSE06 and HISS) and 570 eV (DD-r²SCAN and r²SCAN). The defect's runs and the band edges take large frozen cores for Ge. Each charge's start came from a search of many sites, shapes and spins in r²SCAN and HSE06. HSE06 relaxed those starts. To find two states that a downhill path joins, one charge's structure is then given the other charge and relaxed. Each method relaxed both states at those spins, and followed each along the line through the minima, with closed shells kept unpolarised. Lower electronic states were searched for at both minima's structures, and not at the other points. The points take a looser SCF tolerance than the default, which moved a test's energy by under 0.2 meV. Where the carrier leaves its orbital on the defect, the difference of the two curves is extended as a straight line. Levels have Kumagai and Oba's correction (Phys. Rev. B 89, 195205), and count from that method's own band edges. Cross-sections follow Alkauskas, Yan and Van de Walle (Phys. Rev. B 90, 075202), on each method's anharmonic curves. All take HSE06's electron–phonon coupling with the bands within 26 meV of the edge, uncorrected for the cell's charge, and a point charge's Sommerfeld factor at HSE06's harmonic mean mass. That analysis is by our own code. There is no spin–orbit coupling, dispersion term, vibrational entropy or narrowing of the gap by vibrations.", "lab_check": {"result": "This kind missed most of the marks that were set before it was compared with measurements. Only its levels passed. The figures are HSE06's, mostly for Si, Ge and GaN, and no gate oxide or silicon nitride was checked.", "levels": "Passed in HSE06 and DD-r²SCAN, and missed in the other two. 55 of 57 were found, and missed by 0.13 eV on average (10% of the gap), and by up to 0.67. DD-r²SCAN's missed by 0.13, HISS's by 0.18 and r²SCAN's by 0.28. Differences within a host missed by 0.14 eV, which is 90% of their mean size, though those over 0.2 eV had the right sign in 93% of pairs. The only three in oxides (Ga₂O₃ and ZnO) were all about 0.4 eV too shallow (34 to 71% of their depth). HSE06's gaps of GaN and AlN are 8% too narrow, and the other hybrids' 5 to 16% too wide. Oxides' gaps may be further off.", "relaxation_energies": "Missed. 20 were too large by 0.17 eV on average (53% of the measured mean), as an offset and not a factor, and the other hybrids' were larger still. In GaN about 0.07 eV of that comes from how the measured ones are defined. Changes within a host were good to 28%, and those over 0.1 eV had the right sign in 96% of pairs. Ten phonon energies were 37% too low, largely as they leave out the ions beyond the cell.", "light": "Missed. All 16 energies were too low, by 0.45 eV on average (17%; DD-r²SCAN's missed by 12% and HISS's by 11%) and by up to 1.3 in ZnO, though changes over 0.2 eV within a host all had the right sign. Ten widths in GaN were within 11% on average, but their order was unreliable.", "cross_sections": "Missed badly. 30 of 44 got a value. The 16 that release under three times their relaxation energy were off by a median factor of 10, and by up to 10⁵. The other 14 were off by a median factor of about 6,000, and by up to 10¹⁰ or more, nearly all too low, as were all 7 at attractive centres.", "barriers": "Missed. The cross-sections' own had a value for only 11, which missed by 0.02 eV on average, or as much as their size. Of the 16 classical barriers on the curves, 8 were under 0.1 eV, and the rest were 0.12 to 2.3 eV. So a high barrier or a small cross-section here doesn't show that the real capture is slow."}, "known_error": "A random sample, of 69 levels of 25 defects, was repeated in HSE06 in a cell about twice as large, at one k-point. In gaps over 2 eV the levels moved by 0.3% of the gap on average, the relaxation energies by 1.5% of their mean and the barriers by 5% of theirs. In narrower gaps those were 1.3%, 7% and 27%, the last mostly in a few cases. Cross-sections typically moved under twofold, but at worst by over 10⁵ (in Ge). By the later, fuller set of those repeats, about one in nine distances between the minima, and one in seven Huang–Rhys factors, moved by 10% or more. Searching 26 crossings in all coordinates changed their barriers by about 20% of their mean, and lowered 5 by over 0.1 eV. In a small cell, VASP's HSE06 repeated 172 sums of the two relaxation energies to 0.3% of their mean in the wider gaps, and to 0.5% in the narrower. In one more it ended in another electronic state, and was 55% higher. A barrier that rests on an extended curve is rough. Searching 47 defects again, with three times the random moves, found a state that was over 0.1 eV lower at 5 of their 154 stable charges (3%), all in oxides.", "definitions": "Q is the mass-weighted distance along the straight line from the higher charge's minimum (x = 0) to the lower's (x = 1). A charge's relaxation energy is its energy at the other's structure above its own minimum. Its phonon energy is from the cell's curvature along Q about that minimum, and its Huang–Rhys factor counts the phonons in its relaxation. A barrier on the curves is the least classical energy at which the two states meet, with the carrier at its band's edge. Tunnelling or a crossing off the line can make a real activation energy far lower, and a repulsive centre's field adds to it. Marcus's is (released − λ)²/4λ, for the mean relaxation energy λ, where the two are within twofold. A capture is inverted if it releases more than the final charge's relaxation energy. Light's energies are vertical ones, between the level and that band's edge. They're given where they lie in the gap and both charges keep the carrier on the defect, and don't show that it glows. A width is at half height, for a Gaussian. It takes one vibration along the line for all those in the cell, and so is narrower than they would give wherever soft and stiff ones both take part. A cross-section is for direct capture by many phonons alone, into one final structure, and is the coefficient over √(3kT/m), with the density-of-states mass. It leaves out capture through excited or hydrogen-like states, other vibrations, Auger capture and light, so a real one can be far larger. The carrier is taken to be in its band, though many oxides trap holes by themselves. A host's atom between the sites, with an empty site beside it, has sometimes just swung aside by about 1 Å, with its bonds whole. A small v is a vacancy.", "notes_with_values_in_HSE06_unless_they_name_another_method": ["Some of these results are doubtful; see the notes after them."], "band_gap_eV": {"HSE06": 0.79, "DD-r²SCAN": 0.71, "HISS": 1.06, "r²SCAN": 0.45}, "level_above_valence_band_eV": {"HSE06": 0.68, "DD-r²SCAN": 0.66, "HISS": 0.85, "r²SCAN": 0.57}, "distance_between_the_minima_u½Å": {"HSE06": 3.71, "DD-r²SCAN": 3.29, "HISS": 3.51, "r²SCAN": 1.99}, "longest_move_of_an_atom_Å": {"HSE06": 0.16, "DD-r²SCAN": 0.14, "HISS": 0.15, "r²SCAN": 0.07}, "states": [{"charge": -1, "net_spin_μB": 1, "structure_in_HSE06": "One Pt lies on a 4-fold site of Ge, with 4 Ge at 2.37 to 2.40 Å.", "relaxation_energy_eV": {"HSE06": 0.11, "DD-r²SCAN": 0.07, "HISS": 0.16, "r²SCAN": 0.05}, "phonon_energy_meV": {"HSE06": 10, "DD-r²SCAN": 10, "HISS": 11, "r²SCAN": 10}, "Huang_Rhys_factor": {"HSE06": 11.0, "DD-r²SCAN": 7.0, "HISS": 14.0, "r²SCAN": 4.8}}, {"charge": -2, "net_spin_μB": 0, "structure_in_HSE06": "One Pt lies on a 4-fold site of Ge, with 4 Ge at 2.37 Å.", "relaxation_energy_eV": {"HSE06": 0.12, "DD-r²SCAN": 0.1, "HISS": 0.13, "r²SCAN": 0.06}, "phonon_energy_meV": {"HSE06": 9, "DD-r²SCAN": 9, "HISS": 10, "r²SCAN": 11}, "Huang_Rhys_factor": {"HSE06": 14.0, "DD-r²SCAN": 12.0, "HISS": 14.0, "r²SCAN": 5.1}}], "electron_capture": {"reaction": "Pt_Ge(-1) + e⁻ → Pt_Ge(-2)", "centre": "repulsive", "energy_released_eV": {"HSE06": 0.11, "DD-r²SCAN": 0.05, "HISS": 0.22, "r²SCAN": -0.12}, "barrier_on_the_curves_eV": {"HSE06": 0.0, "DD-r²SCAN": 0.01, "HISS": 0.02, "r²SCAN": 0.16}, "Marcus's_barrier_eV": {"HSE06": 0.0, "DD-r²SCAN": 0.01, "HISS": 0.01, "r²SCAN": 0.14}, "emitted_light_eV": {"HISS": 0.08}, "absorbed_light_that_frees_the_carrier_eV": {"HSE06": 0.22, "DD-r²SCAN": 0.12, "HISS": 0.38}, "doubts_on_the_cross_section": "The coupling was taken at a minimum beyond the stretch over which the curves follow one orbital, so it may be another orbital's. The coupling is that of one of several orbitals of nearly the same energy, so the carrier's own may differ.", "direct_multiphonon_cross_section_at_300_K_cm²": {"HSE06": 1.2e-16, "DD-r²SCAN": 3.8e-17, "HISS": 1.1e-16, "r²SCAN": 8.7e-20}, "its_range_among_the_hybrids_in_decades": 0.5, "in_HSE06": {"coupling_eV_per_u½Å": 0.0023, "coupling_taken_at": "Pt_Ge(-2)", "Sommerfeld_factor_at_300_K": 0.17, "coefficient_at_300_K_cm³_per_s": 3e-09, "cross_section_cm²": {"150 K": 1.1e-16, "450 K": 1.1e-16}, "its_activation_energy_near_300_K_eV": 0.0}}, "hole_capture": {"reaction": "Pt_Ge(-2) + h⁺ → Pt_Ge(-1)", "centre": "attractive", "energy_released_eV": {"HSE06": 0.68, "DD-r²SCAN": 0.66, "HISS": 0.85, "r²SCAN": 0.57}, "barrier_rests_on_an_extended_curve_in": "HSE06, DD-r²SCAN and HISS", "barrier_on_the_curves_eV": {"HSE06": 0.51, "DD-r²SCAN": 0.59, "HISS": 0.65, "r²SCAN": "not found, as too few points count"}, "Marcus's_barrier_eV": {"HSE06": 0.68, "DD-r²SCAN": 0.92, "HISS": 0.84, "r²SCAN": 1.25}, "emitted_light_eV": {"HSE06": 0.57, "DD-r²SCAN": 0.59, "HISS": 0.69}, "absorbed_light_that_frees_the_carrier_eV": {"HISS": 0.98}, "doubts_on_the_cross_section": "In HSE06 the capture releases over three times its relaxation energy, where one vibration gives far too little, and other routes usually take over. An attractive centre often captures much faster through its hydrogen-like states.", "direct_multiphonon_cross_section_at_300_K_cm²": {"HSE06": 1.2e-20, "DD-r²SCAN": 1.3e-21, "HISS": 1.1e-22}, "its_range_among_the_hybrids_in_decades": 2.0, "in_HSE06": {"coupling_eV_per_u½Å": 0.012, "coupling_taken_at": "Pt_Ge(-1)", "Sommerfeld_factor_at_300_K": 5.9, "coefficient_at_300_K_cm³_per_s": 2.3e-13, "cross_section_cm²": {"150 K": "under 1e-24", "450 K": 1.6e-18}, "its_activation_energy_near_300_K_eV": 0.36}}, "agreement_between_methods": {"the_level_lies": {"in the gap's upper half": "HSE06, DD-r²SCAN and HISS", "outside the gap": "r²SCAN"}, "the_lower_barrier_on_the_curves_is": {"the electron's": "HSE06, DD-r²SCAN and HISS"}, "the_electron's_capture_is": {"not inverted": "HSE06, DD-r²SCAN and r²SCAN", "inverted": "HISS"}, "the_hole's_capture_is": {"inverted": "HSE06, DD-r²SCAN, HISS and r²SCAN"}, "range_of_λ_among_the_hybrids_as_percent_of_its_mean": 49}, "atoms_in_HSE06": {"orbital_that_takes_the_carrier": "By Löwdin's projections at x = 0.5 and one k-point, which can make like atoms differ, it has 19% on Ge4 (mostly p), 16% on Pt1 (mostly d) and 12% on Ge3 (mostly p), and 14% on the half of the atoms that is furthest from the defect.", "bonds_and_near_distances_that_change_most_Å_from_-1_to_-2": ["Ge4–Ge5 2.444 → 2.402", "Ge6–Ge3 2.444 → 2.402", "Ge4–Pt1 2.400 → 2.366", "Ge3–Pt1 2.400 → 2.366", "Ge7–Ge6 2.448 → 2.419", "Ge5–Ge8 2.448 → 2.419"], "columns": "atom | place at x = 0, in Å from the defect's middle | move to x = 1, in Å | moments at x = 0 and 1, in μB", "nearest_atoms": ["Pt1 | 0.00 0.00 0.00 | 0.00 0.00 -0.16 | 0.25 0.00", "Ge1 | -1.50 -1.50 1.06 | 0.06 0.06 -0.04 | 0.02 0.00", "Ge2 | 1.50 1.50 1.06 | -0.06 -0.05 -0.04 | 0.02 0.00", "Ge3 | 1.37 -1.37 -1.42 | 0.08 -0.08 0.07 | 0.10 0.00", "Ge4 | -1.37 1.37 -1.42 | -0.08 0.08 0.07 | 0.10 0.00", "Ge5 | -2.85 2.85 -0.15 | -0.07 0.07 -0.01 | 0.04 0.00", "Ge6 | 2.85 -2.85 -0.15 | 0.07 -0.07 -0.01 | 0.04 0.00", "Ge7 | 4.25 -4.25 -1.58 | 0.05 -0.05 -0.01 | 0.03 0.00", "Ge8 | -4.25 4.25 -1.58 | -0.05 0.05 -0.01 | 0.03 0.00"]}, "curves_in_HSE06": {"columns": "x | Q in u½Å | the cell's energy in eV above its own minimum, of Pt_Ge(-1) | of Pt_Ge(-2). Brackets mark a point that the curve leaves out, as one charge's electrons are changing their state there or before it, and a dash one that wasn't obtained.", "points": ["-4.04 | -14.99 | 2.553 | –", "-3.09 | -11.48 | 1.511 | –", "-1.83 | -6.80 | 0.529 | (0.852)", "-0.92 | -3.42 | 0.150 | 0.452", "0.00 | 0.00 | 0.000 | 0.120", "0.25 | 0.93 | 0.010 | 0.068", "0.50 | 1.86 | 0.040 | 0.030", "0.75 | 2.79 | (0.088) | 0.008", "1.00 | 3.71 | (0.115) | 0.000", "2.07 | 7.71 | (0.222) | 0.151", "3.11 | 11.53 | (0.651) | 0.639", "4.02 | 14.91 | (1.416) | 1.430", "4.93 | 18.30 | (2.596) | 2.611"]}, "host_crystal": {"primitive_cell_Å": ["0.0000 2.8289 -2.8289", "-2.8285 -2.8288 0.0000", "0.0000 2.8289 2.8289"], "supercell_matrix": [[3, 6, 3], [3, 0, 3], [3, 0, -3]], "nearest_image_Å": 17, "means_over_directions_in_HSE06": {"optical_permittivity": 15.36, "static_permittivity": 15.4}, "masses_of_one_band_and_valley_in_HSE06": {"electron": {"density_of_states": 0.21, "harmonic_mean": 0.12}, "hole": {"density_of_states": 0.39, "harmonic_mean": 0.077}}}, "notes_on_the_results": {"notes_with_values_in_HSE06_unless_they_name_another_method": ["In the search for starts Pt_Ge(-1) had another spin within 0.1 eV, so its spin is undecided.", "In the search for starts Pt_Ge(-2) had another spin within 0.1 eV, so its spin is undecided.", "In HSE06, DD-r²SCAN and HISS the carrier changes its orbital on the defect between the minima. The curves keep to one orbital, so barriers beyond that change are less sure.", "In r²SCAN the level lies outside the gap, so one of the two charges would give up its carrier to a band."]}, "run_times": ["HSE06 relaxation and search for lower electronic states in our DFT code, 3 runs (216 atoms): 40 to 93 s each on one H200.", "HSE06 in our DFT code: both charges' relaxations, the points of both curves, and the searches for lower electronic states (216 atoms): 676 s on one H200.", "HSE06 relaxation of the perfect supercell, and band edges in the primitive cell, in our DFT code (216 atoms): 15 s on one H100.", "HSE06 electron–phonon couplings with the band edges in our DFT code (216 atoms): 241 s on one H200.", "DD-r²SCAN in our DFT code: both charges' relaxations, the points of both curves, and the searches for lower electronic states (216 atoms): 1,555 s on one H200.", "DD-r²SCAN relaxation of the perfect supercell, and band edges in the primitive cell, in our DFT code (216 atoms): 26 s on one H200.", "HISS in our DFT code: both charges' relaxations, the points of both curves, and the searches for lower electronic states (216 atoms): 745 s on one H200.", "HISS relaxation of the perfect supercell, and band edges in the primitive cell, in our DFT code (216 atoms): 36 s on one H200.", "r²SCAN in our DFT code: both charges' relaxations, the points of both curves, and the searches for lower electronic states (216 atoms): 4,655 s on 32 vCPUs (AMD EPYC).", "r²SCAN relaxation of the perfect supercell, and band edges in the primitive cell, in our DFT code (216 atoms): 81 s on 32 vCPUs (AMD EPYC)."]}